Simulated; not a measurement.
{"formula": "Tl2S", "space_group": "R3", "property": "the gap, split-off energies, and Rashba and valley splittings of an insulator", "method": {"name": "a study of the band edges with spin–orbit coupling, starting from the crystal as relaxed in r²SCAN+rVV10", "program": "dft", "settings": {"functional": "r2SCAN"}, "run_in": "r²SCAN with spin–orbit coupling", "as_run": ["The DFT code calculated the crystal again in r²SCAN with spin–orbit coupling, self-consistently and with no atom moved."], "in_general": "The DFT code finds the band edges self-consistently with spin–orbit coupling, on the ground state's structure. A Rashba or other linear coefficient is half the slope at which the spins' branches part, from where time reversal joins them. In r²SCAN, split-off energies lie typically 5% under the measurements in Carrier and Wei (arXiv:cond-mat/0403409). One giant Rashba splitting matches Sakano's photoemission (arXiv:1205.3005). The gaps are too narrow. The DFT code gives the levels and spins. Our own scripts take their differences and slopes, and take the crystal field out of a split-off energy by Hopfield's model."}, "notes": ["The DFT code calculated the crystal again in r²SCAN with spin–orbit coupling, self-consistently and with no atom moved."], "values": {"band_gap_with_spin–orbit_coupling_in_r²SCAN_in_eV": 1.05, "split-off_energy_of_the_valence_edge_in_r²SCAN_in_eV": null, "spin_splitting_at_the_valence_edge_in_r²SCAN_in_meV": 0, "linear_coefficient_of_the_valence_edge's_spin_splitting_in_r²SCAN_in_eV_Å": 0.04, "share_of_Rashba's_pattern_in_the_valence_edge's_spins_in_r²SCAN_in_%": 0, "share_of_the_valence_edge's_spins_on_one_axis_in_r²SCAN_in_%": null, "overall_share_of_the_valence_edge's_spins_on_one_axis_in_r²SCAN_in_%": null, "split-off_energy_of_the_conduction_edge_in_r²SCAN_in_eV": null, "spin_splitting_at_the_conduction_edge_in_r²SCAN_in_meV": 30, "linear_coefficient_of_the_conduction_edge's_spin_splitting_in_r²SCAN_in_eV_Å": null, "share_of_Rashba's_pattern_in_the_conduction_edge's_spins_in_r²SCAN_in_%": null, "share_of_the_conduction_edge's_spins_on_one_axis_in_r²SCAN_in_%": null, "overall_share_of_the_conduction_edge's_spins_on_one_axis_in_r²SCAN_in_%": null, "valley_splitting_of_the_valence_edge_in_r²SCAN_in_meV": 0}, "structure": {"cell": {"a": 12.185, "c": 18.175}, "sites": [["Tl", "9b", 0.0758, 0.8754, 0], ["Tl", "9b", 0.0918, 0.5611, 0.9788], ["Tl", "9b", 0.0926, 0.5666, 0.3093], ["Tl", "9b", 0.197, 0.4231, 0.8488], ["Tl", "9b", 0.202, 0.0775, 0.8268], ["Tl", "9b", 0.2041, 0.0809, 0.4933], ["S", "3a", 0, 0, 0.1147], ["S", "3a", 0, 0, 0.3818], ["S", "3a", 0, 0, 0.7142], ["S", "9b", 0.0021, 0.6601, 0.1021], ["S", "9b", 0.0074, 0.3413, 0.7239]], "relaxed_in": "r²SCAN+rVV10", "starting_structure": "a measured one from the Crystallography Open Database"}, "notes_on_the_results": {"notes": ["Band gap with the coupling: 1.05 eV, indirect, from Γ to a point near k = (0.38, 0.15, 0.54), against 1.19 eV without it. Here k is in the reciprocal axes of the conventional cell.", "Without the coupling, neither edge is a threefold level that lies clear of the other bands, so no split-off energy is given.", "Spins at the valence edge: the band's two branches lie within 1 meV of each other. Near Γ they have no splitting that is linear in k, or one with a coefficient under 0.05 eV Å. The fit gives about 0.043, which is too small for this tool to resolve.", "Spins at the conduction edge: the band's two branches lie 30 meV apart. The edge lies 0.083 Å⁻¹ from the zone-boundary point k = (0.5, 0, 0.5), where time reversal makes them meet, and 31 meV lower than the band there. That is more than the splitting, so the edge has been moved by something else, and no linear coefficient describes it. Close to that point the band's branches part by 2αk, with α of 0.27 eV Å along [1 3 −1], 0.13 along [3 −1 −2], and next to nothing at right angles to both, which doesn't count as the edge's."]}, "run_times": {"this_calculation": ["r²SCAN single point (27 atoms, 3×3×3 k-mesh): 56 s on 4 vCPUs (AMD EPYC).", "r²SCAN single point (27 atoms, 50 k-points): 26 s on 16 vCPUs (AMD EPYC).", "r²SCAN single point with band energies, 4 runs (27 atoms, 3×3×3 k-mesh): from 16 s (bands at 19 k-points) to 41 s (bands at 50 k-points) on 16 vCPUs, summing to 1.8 min.", "r²SCAN+SOC single point with band energies (27 atoms, 3×3×3 k-mesh, with a search for the band edges over many further k-points): 88 s on 16 vCPUs (AMD EPYC).", "Together these used 63 vCPU-minutes."]}}